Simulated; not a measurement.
{"formula": "Ba0.2Ca1.8CuO3", "space_group": "Immm", "property": "random alloy", "of": {"alloy": "(Ba1-xCax)2CuO3", "x": 0.9}, "method": {"name": "r²SCAN on a special quasirandom cell of 60 atoms, at 0 K and without the entropy of mixing; the gap is HSE06's without spin–orbit coupling, from that cell's highest filled level to its lowest empty one", "program": "The DFT code, and icet 4.0 for the arrangement", "known_error": "In our tests on nine magnetic oxides of copper, HSE06's gap was always wider than the measured one, by 1.4 eV on average."}, "notes": ["The gap is that of one small arrangement, whose outermost levels may lie on a few atoms, so it can differ in a larger cell.", "In our tests two codes' mixing energies differed by up to 1.3 meV per atom, which here would be 0.04 eV in the interaction parameter.", "Without a U, r²SCAN's gap in a compound with moments on an open d shell can be several times too narrow, or missing.", "r²SCAN can choose the wrong magnetic order for an end member, or give one to a crystal that really has none.", "The cell holds only 2 Ba atoms, so it is a rough stand-in for a random alloy.", "The distances are means over each shared site's 7 nearest atoms.", "The formation energy is relative to bcc Ba, fcc Ca, fcc Cu and O₂ molecules."], "values": {"band_gap_eV": 3.18, "mixing_energy_meV_per_atom": 27.5, "interaction_parameter_eV_per_shared_site": 0.918, "formation_energy_eV_per_atom": -2.368, "net_spin_moment_μB_per_atom": 0.0, "mean_sizes_of_spin_moments_in_atomic_spheres_μB": {"Cu": 0.47, "O": 0.05}, "density_g_per_cm3": 4.53, "volume_Å3_per_atom": 12.9, "volume_above_vegards_law_percent": 0.6, "mean_nearest_neighbour_distances_Å": {"Ba–O": 2.62, "Ca–O": 2.47}}, "structure": {"cell": {"a": 3.318, "b": 3.81, "c": 12.245}, "sites": [[{"Ba": 0.1, "Ca": 0.9}, "4i", 0, 0, 0.3508], ["Cu", "2a", 0, 0, 0], ["O", "2d", 0.5, 0, 0.5], ["O", "4i", 0, 0, 0.1591]], "relaxed_in": "r²SCAN", "starting_structure": "one between the relaxed Ba2CuO3 and Ca2CuO3, both begun in the structure of Ba2CuO3, which is a calculated one from the Materials Project"}, "ground_state": {"method": "r²SCAN", "program": "dft", "energy_above_hull_meV_per_atom": 30}, "notes_on_the_results": {"notes": ["The cell's spins were started in the antiferromagnetic order that was found for Ca2CuO3. No other start was tried, so a lower state may exist, and a real alloy's spins may be disordered. The mixing energy is taken from each end member's own lowest state, which for Ba2CuO3 is antiferromagnetic.", "The structure is the supercell's average, in Ba2CuO3's symmetry, and the atoms lie up to 0.24 Å from its sites. A learned potential took the relaxation's first steps, and DFT finished it."]}, "run_times": {"this_property": ["r²SCAN single point, 7 runs: from 7 s (6 atoms, 120 k-points, spin-polarised) to 41 s (12 atoms, 144 k-points, spin-polarised, light settings) on 4 vCPUs (Intel Xeon), summing to 2.4 min.", "r²SCAN single point, 4 runs (12 atoms, spin-polarised): from 6 s (144 k-points, light settings) to 26 s (200 k-points) on 16 vCPUs (Intel Xeon), summing to 47 s.", "r²SCAN relaxation, 2 runs (6 atoms, 392 k-points): 10 s (5 steps) and 19 s (4 steps) on 4 vCPUs (Intel Xeon).", "r²SCAN relaxation, 2 runs (spin-polarised, 6 steps): 7 s (12 atoms, 90 k-points) and 22 s (6 atoms, 392 k-points) on 16 vCPUs (Intel Xeon).", "r²SCAN relaxation (12 atoms, 90 k-points, spin-polarised, 7 steps): 3.6 min on 16 vCPUs (Intel Xeon).", "r²SCAN single point, 2 runs (12 atoms, 200 k-points, spin-polarised): 56 to 86 s each on 16 vCPUs (Intel Xeon).", "r²SCAN single point with band energies, 2 runs (12 atoms, 200 k-points, spin-polarised): 9 s (bands at 41 k-points) and 18 s (bands at 96 k-points) on 16 vCPUs (Intel Xeon).", "The learned potential PET-MAD, first guess at the structure, which DFT may not use (6 atoms): 13 s on 4 vCPUs (AMD EPYC).", "r²SCAN single point, 12 runs: from 7 s (6 atoms, 392 k-points, light settings) to 19 s (12 atoms, 196 k-points, spin-polarised, light settings) on 4 vCPUs (AMD EPYC), summing to 2.0 min.", "r²SCAN single point, 6 runs (spin-polarised): from 7 s (12 atoms, 200 k-points, light settings) to 2.8 min (60 atoms, 60 k-points) on 16 vCPUs (AMD EPYC), summing to 3.8 min.", "r²SCAN relaxation, 2 runs (6 atoms): 10 s (240 k-points, 6 steps) and 13 s (480 k-points, 5 steps) on 4 vCPUs (AMD EPYC).", "r²SCAN relaxation, 6 runs: from 8 s (6 atoms, 480 k-points, spin-polarised, 6 steps) to 3.1 min (60 atoms, 36 k-points, spin-polarised, 4 steps) on 16 vCPUs (AMD EPYC), summing to 3.9 min.", "r²SCAN single point with band energies, 5 runs (spin-polarised): from 12 s (12 atoms, 288 k-points, bands at 54 k-points) to 6.9 min (60 atoms, 60 k-points, bands at 88 k-points) on 16 vCPUs (AMD EPYC), summing to 18 min.", "The learned potential PET-OMat, relaxations of the shaken end members, with the choice of their supercell (60 atoms): 30 s on 4 vCPUs (AMD EPYC).", "icet and the learned potential PET-OMat, search for a special quasirandom structure, and its relaxation to start DFT from (60 atoms): 37 s on 4 vCPUs (AMD EPYC).", "HSE06 single point with band energies (60 atoms, 8 k-points, bands at 7 k-points, spin-polarised): 3.7 min on 32 vCPUs (AMD EPYC).", "Together these used 11 vCPU-hours.", "Its runs, timed or not, include those on its pure end members."]}}